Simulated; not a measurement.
{"formula": "Gd5Ru2O12", "space_group": "C2/m", "property": "surface energy and band edges", "of": {"face": "(0 0 1)", "terminations": ["Gd, with 2 O at 0.47 Å beneath it as cut", "O, with GdO at 0.12 Å beneath it as cut"]}, "method": {"name": "r²SCAN on a slab", "program": "dft"}, "notes": ["The cut breaks 16.5 Gd–O (2.30 to 2.44 Å) bonds per nm², for the two new faces together.", "The slab's two sides differ, so its energy and stress are their means, and any pair of numbers is in the order of the terminations.", "The slab is bare and stoichiometric. A learned potential (PET-OMat, with Tb for Gd) chose its cut.", "The remaining notes are on the crystal's structure and ground state.", "r²SCAN can choose the wrong magnetic order, or give one to a crystal that really has none."], "caution": "Some of these results are doubtful; see the notes after them.", "structure": {"cell": {"a": 12.471, "b": 5.847, "c": 7.428, "beta": 107.47}, "sites": [["Gd", "2a", 0, 0, 0], ["Gd", "4i", 0.304, 0, 0.1412], ["Gd", "4i", 0.3097, 0, 0.6697], ["Ru", "4h", 0, 0.2356, 0.5], ["O", "4i", 0.0003, 0, 0.6901], ["O", "4i", 0.4996, 0, 0.3228], ["O", "8j", 0.1538, 0.2507, 0.0756], ["O", "8j", 0.162, 0.2564, 0.5811]], "relaxed_in": "r²SCAN", "starting_structure": "a calculated one from the Open Quantum Materials Database", "slab": {"atoms": 114, "thickness_A": 21.3, "surface_cell": {"a": 6.88, "b": 10.77, "gamma": 100.3}}}, "values": {"mean_surface_energy_J_per_m2": null, "ionisation_energy_eV": null, "electron_affinity_eV": null}, "ground_state": {"method": "r²SCAN", "program": "dft", "energy_above_hull_meV_per_atom": 0, "magnetic_order": "antiferromagnetic"}, "notes_on_the_results": {"notes": ["As cut, the slab has an electric field inside, from a polar cut or from charge that passes between its sides, and it wasn't relaxed. Another termination of this face needn't have one. Such a field tilts a slab's levels, and makes its energy depend on its thickness. So its figures are unreliable, and none is given as a value.", "The remaining notes are on the crystal's structure and ground state.", "Without a U, the gap in r²SCAN of a compound with moments on an open d shell can be several times too narrow.", "The ground state leaves out spin–orbit coupling, which is strong on Ru, and can change or remove the moments, and with them the order and any gap."], "on_the_method": {"known_error": "None applies, since it gives no value."}}, "run_times": {"this_property": ["The learned potential PET-OMat, first guess at the structure, which DFT may not use (38 atoms): 11 s on 4 vCPUs (AMD EPYC).", "The learned potential PET-OMat, screening and relaxations of candidate slabs, 4 runs: from 88 s (at most 96 atoms, 1 face) to 8.4 min (at most 195 atoms, 8 faces) on 16 vCPUs, summing to 18 min.", "r²SCAN relaxation in a fixed cell, 6 runs (spin-polarised, cell with vacuum): from 13 min (76 atoms, 6 k-points, 5 steps) to 3.6 h (114 atoms, 8 k-points, 6 steps) on 16 vCPUs (AMD EPYC), summing to 6.2 h.", "r²SCAN relaxation in a fixed cell (114 atoms, 24 k-points, spin-polarised, cell with vacuum, 4 steps): 67 min on 32 vCPUs (AMD EPYC).", "r²SCAN single point, 9 runs (spin-polarised): from 27 s (38 atoms, 24 k-points) to 11 min (76 atoms, 15 k-points, cell with vacuum) on 16 vCPUs, summing to 41 min.", "r²SCAN single point, 6 runs (spin-polarised): from 8.8 min (38 atoms, 480 k-points) to 2.6 h (114 atoms, 48 k-points, cell with vacuum) on 32 vCPUs, summing to 6.2 h.", "r²SCAN single point with band energies (114 atoms, 15 k-points, bands at 17 k-points, spin-polarised, cell with vacuum): 46 min on 32 vCPUs (AMD EPYC).", "r²SCAN single point with band energies, 2 runs (spin-polarised): 27 s (38 atoms, 18 k-points, bands at 1 k-point) and 22 min (114 atoms, 6 k-points, bands at 17 k-points, cell with vacuum) on 16 vCPUs (AMD EPYC).", "HSE06 single point with band energies (38 atoms, 18 k-points, bands at 4 k-points, spin-polarised): 14 min on 32 vCPUs (Intel Xeon).", "HSE06 single point, unfinished, 3 runs (76 atoms, spin-polarised, cell with vacuum): from 5.0 h to 6.3 h (both of those: 6 k-points) on 32 vCPUs (AMD EPYC), summing to 16 h.", "r²SCAN single point, with its SCF unconverged (114 atoms, 6 k-points, spin-polarised, cell with vacuum): 71 min on 16 vCPUs (AMD EPYC).", "Together these used 926 vCPU-hours.", "These runs were for 4 cuts of its faces together."]}}